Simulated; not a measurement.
{"material": "amorphous SiO₂/largely crystalline HfO₂ with an oxide layer of 75% Lu and 25% La", "family": "dipole layers between amorphous silica and largely crystalline hafnia", "design": {"dopant": "La", "codopant": "Lu", "share": 75}, "added_cations_1e14_per_cm2": {"La": 1.81, "Lu": 5.44}, "method": "Learned potentials made this structure. NEP89 quenched the two films, and PET-MAD relaxed them, and then, with every mass set to 25 u, melted the middle of the stack at 5000 K, held it at 3200 K for 4.5 ps, cooled it to 1400 K in 9 ps and then to 100 K, and relaxed it. r²SCAN at 500 eV (PAW, Γ point, dipole correction) then relaxed it for up to 12 steps, towards 0.12 eV/Å. Atoms tagged 0 stayed where the potentials put them, and those tagged 2 moved as one body. The undoped stacks' and crystalline oxides' values were calculated beforehand in the DFT code, with the same PAW files. A threshold shift is the vacuum step of a blank, which is the same stack with a layer of HfO₂, less this stack's.", "check_against_measurements": "This method missed its check: for six elements, differences between mean shifts were 0.32 V off, where 0.25 was allowed and predicting no change gives 0.44. That supports a large change's direction, and not its size. The other quantities are unchecked. No measured shift was compared for Lu.", "limits": "There is no silicon channel, gate metal or fixed charge, and the layer was put at the interface by hand. The potentials have no explicit long-range electrostatics. PET-MAD's energies favour large dipoles more than r²SCAN's do, so it probably exaggerates differences between layers. The slab's free faces can set its gap. The melt's height is fixed by an assumed volume for each oxide, which the added thickness mostly repeats.", "note": "This is one small glass. Its step scatters from glass to glass by 0.6 to 1.2 V, depending on the layer, so only the mean of many is a prediction. A state's shares are as the DFT code divides it among the atoms, and another division would give other shares.", "zero_of_the_shifts": "The blank only adds HfO₂ to HfO₂, which should shift nothing, yet its vacuum step lies 0.26 ± 0.05 V from that of the stack with no layer, for an unknown cause. So the zero of these shifts is unsure by about that much, and those from the blank were mostly more negative than the measured ones.", "threshold_shift_of_all_cells_V": {"mean": -0.294, "standard_error": 0.073, "cells": 128, "mean_from_the_stack_with_no_layer": -0.029}, "r2SCAN": {"vacuum_step_hafnia_less_silica_eV": -1.708, "slab_gap_eV": 4.028, "highest_filled_state_shares": {"O": 0.93, "Si": 0.02, "Hf": 0.0, "Lu": 0.04, "La": 0.01}, "lowest_empty_state_shares": {"O": 0.41, "Si": 0.0, "Hf": 0.59, "Lu": 0.0, "La": 0.0}, "threshold_shift_V": 0.124, "largest_force_left_eV_per_angstrom": 0.1, "dopants": {"La": {"effective_coordination_number": 5.0, "oxygen_bond_angstrom": 2.408, "share_of_its_oxygens_on_Si": 0.64, "share_of_its_oxygens_on_Hf": 0.36}, "Lu": {"effective_coordination_number": 5.22, "oxygen_bond_angstrom": 2.194, "share_of_its_oxygens_on_Si": 0.36, "share_of_its_oxygens_on_Hf": 0.68}}, "Si_O_Si_bridges": 39, "oxygens_on_one_Si": 18, "O_O_bonds": 0}, "structure_from_the_learned_potentials": {"cell_angstrom": [10.5, 10.5, 29.0], "elements": "O O Si O O O O Si O O O Si O O O Si O Si Si O O O O O O O Si O Si Si O O O Si O O Si O Si O Si O O O O Si O O Si O Si O O O O Si O O Si O O Si Si O O Si Si O Si Si O O O Hf O Hf O Hf Hf Hf Hf Hf O O O O O Hf O O O O O O O Hf O Hf O Hf O Hf O O Hf O Hf O Hf O O O Hf O O O O Hf O O O O O Hf O Hf Hf O O O Hf O Hf O O O O Hf O Hf O O O O O Lu O Lu O Lu La Lu O O La O O O O O Lu O O Lu", "tags": "01110110011110011111010011011001010100000110011000001100011110110000110111122212122222121112121122212221112212111122212212121121121111112222212111111111111111111111", "positions_angstrom": [[8.967, 6.445, 8.265], [2.859, 8.0, 16.971], [6.161, 3.78, 11.414], [5.105, 6.87, 9.74], [9.405, 0.626, 8.151], [5.165, 3.835, 12.698], [9.446, 4.754, 10.412], [9.169, 3.607, 6.396], [5.308, 5.463, 5.437], [7.773, 4.487, 15.984], [8.191, 0.855, 13.143], [1.15, 5.414, 16.321], [5.976, 7.459, 12.272], [7.286, 8.563, 8.029], [1.901, 3.538, 7.678], [1.611, 9.168, 10.803], [8.607, 0.616, 10.562], [2.016, 4.367, 9.102], [9.696, 10.442, 9.594], [2.706, 9.346, 9.626], [4.008, 9.13, 7.518], [3.587, 4.773, 9.276], [6.119, 5.39, 7.87], [0.86, 5.498, 8.938], [3.013, 6.511, 12.729], [10.22, 2.754, 12.084], [3.455, 10.267, 8.513], [0.279, 5.291, 12.584], [2.77, 8.028, 13.24], [6.698, 5.622, 6.318], [3.082, 10.198, 5.356], [0.614, 0.017, 10.476], [2.336, 0.606, 7.689], [7.678, 1.287, 11.68], [7.866, 4.524, 5.971], [3.659, 1.36, 11.574], [9.377, 0.523, 6.524], [7.292, 7.122, 5.962], [1.704, 3.716, 6.075], [3.676, 7.601, 5.222], [1.979, 0.696, 6.095], [2.585, 9.3, 12.148], [7.485, 2.892, 11.741], [3.804, 6.419, 7.402], [4.608, 0.813, 9.036], [7.704, 0.444, 14.661], [8.99, 10.29, 15.374], [8.884, 2.026, 6.072], [8.414, 7.812, 8.939], [9.402, 3.874, 7.981], [4.685, 5.792, 8.593], [0.396, 0.261, 5.947], [1.492, 3.726, 10.534], [1.323, 8.195, 14.064], [2.661, 4.949, 5.512], [9.754, 5.168, 8.886], [0.123, 4.007, 5.714], [6.621, 5.224, 10.959], [9.15, 4.108, 16.69], [1.032, 1.047, 15.062], [7.696, 7.479, 10.344], [7.172, 8.71, 6.395], [0.09, 4.174, 11.447], [5.404, 2.947, 10.23], [8.358, 9.813, 6.026], [4.127, 9.036, 5.901], [3.829, 6.07, 5.819], [2.122, 2.226, 5.519], [6.293, 6.815, 10.87], [4.868, 1.438, 10.523], [5.762, 9.239, 5.729], [9.582, 8.868, 9.244], [3.636, 0.744, 15.387], [9.429, 8.297, 16.331], [0.307, 9.396, 20.057], [3.828, 9.298, 22.243], [0.327, 5.417, 23.723], [2.075, 1.462, 23.346], [4.264, 6.642, 16.444], [7.324, 4.054, 22.253], [5.651, 4.942, 19.471], [2.077, 6.714, 23.351], [9.066, 5.464, 21.771], [7.328, 7.862, 23.778], [9.064, 0.213, 21.76], [0.326, 7.86, 23.774], [3.772, 1.725, 19.974], [0.326, 4.051, 22.248], [7.444, 9.269, 20.205], [9.204, 4.806, 18.186], [8.645, 7.664, 14.535], [5.579, 8.184, 21.962], [0.052, 4.235, 15.86], [2.075, 5.463, 21.768], [1.833, 1.436, 17.659], [3.689, 4.866, 13.708], [7.324, 2.609, 23.776], [7.326, 9.3, 22.243], [9.073, 2.938, 21.959], [9.145, 3.003, 19.43], [9.075, 8.184, 21.959], [0.325, 9.299, 22.244], [7.32, 0.167, 23.717], [0.271, 4.029, 20.175], [8.816, 6.238, 19.532], [9.059, 2.589, 17.32], [9.072, 1.463, 23.345], [5.574, 2.937, 21.962], [2.068, 0.9, 19.597], [5.577, 5.466, 21.769], [5.189, 5.204, 17.522], [7.784, 1.545, 19.815], [9.041, 10.347, 19.667], [6.442, 9.974, 14.4], [3.828, 0.164, 23.716], [2.078, 2.934, 21.956], [0.326, 2.607, 23.768], [1.672, 8.237, 18.701], [5.573, 0.214, 21.758], [3.826, 7.858, 23.773], [8.631, 9.885, 17.788], [2.076, 8.184, 21.959], [7.559, 4.291, 20.122], [5.578, 6.713, 23.356], [5.579, 10.399, 18.412], [6.179, 3.361, 16.491], [5.574, 1.46, 23.346], [5.911, 2.964, 18.448], [3.81, 4.405, 20.127], [0.318, 0.166, 23.716], [5.678, 1.254, 19.676], [0.619, 9.32, 17.038], [1.971, 5.271, 19.632], [8.58, 7.398, 17.89], [6.747, 6.648, 19.463], [5.805, 7.844, 16.488], [7.323, 5.417, 23.733], [9.075, 6.714, 23.355], [3.823, 2.606, 23.775], [3.826, 4.051, 22.25], [2.073, 0.211, 21.763], [10.409, 1.418, 19.384], [3.826, 5.416, 23.725], [3.016, 6.874, 19.275], [3.871, 8.504, 14.332], [2.529, 2.456, 15.896], [6.968, 1.772, 15.368], [10.313, 0.851, 16.816], [2.864, 9.654, 19.36], [6.67, 8.592, 18.302], [1.379, 1.495, 12.643], [10.256, 7.215, 12.976], [2.604, 3.123, 13.75], [4.557, 3.333, 15.436], [4.924, 1.378, 13.762], [2.496, 5.466, 15.392], [0.627, 7.982, 11.21], [5.032, 5.993, 14.714], [0.357, 6.719, 19.497], [1.78, 4.779, 17.683], [6.303, 7.851, 14.286], [0.292, 6.757, 16.383], [6.134, 0.733, 11.386], [2.358, 9.572, 15.628]]}, "structure_after_r2SCAN": {"cell_angstrom": [10.5, 10.5, 29.0], "elements": "O O Si O O O O Si O O O Si O O O Si O Si Si O O O O O O O Si O Si Si O O O Si O O Si O Si O Si O O O O Si O O Si O Si O O O O Si O O Si O O Si Si O O Si Si O Si Si O O O Hf O Hf O Hf Hf Hf Hf Hf O O O O O Hf O O O O O O O Hf O Hf O Hf O Hf O O Hf O Hf O Hf O O O Hf O O O O Hf O O O O O Hf O Hf Hf O O O Hf O Hf O O O O Hf O Hf O O O O O Lu O Lu O Lu La Lu O O La O O O O O Lu O O Lu", "tags": "01110110011110011111010011011001010100000110011000001100011110110000110111122212122222121112121122212221112212111122212212121121121111112222212111111111111111111111", "positions_angstrom": [[8.967, 6.445, 8.265], [3.093, 8.022, 16.853], [6.21, 3.765, 11.374], [5.114, 6.857, 9.747], [9.405, 0.626, 8.151], [5.201, 3.848, 12.641], [9.464, 4.73, 10.413], [9.169, 3.607, 6.396], [5.308, 5.463, 5.437], [7.791, 4.335, 15.935], [8.2, 0.787, 13.12], [1.229, 5.165, 16.36], [6.003, 7.335, 12.282], [7.286, 8.563, 8.029], [1.901, 3.538, 7.678], [1.616, 9.129, 10.774], [8.65, 0.601, 10.546], [2.018, 4.365, 9.091], [9.723, 10.423, 9.573], [2.723, 9.324, 9.616], [4.008, 9.13, 7.518], [3.588, 4.772, 9.272], [6.119, 5.39, 7.87], [0.86, 5.498, 8.938], [3.046, 6.469, 12.706], [10.241, 2.66, 12.021], [3.455, 10.267, 8.513], [0.378, 5.183, 12.553], [2.822, 7.996, 13.193], [6.698, 5.622, 6.318], [3.082, 10.198, 5.356], [0.634, -0.023, 10.456], [2.336, 0.606, 7.689], [7.73, 1.265, 11.66], [7.866, 4.524, 5.971], [3.741, 1.342, 11.578], [9.377, 0.523, 6.524], [7.292, 7.122, 5.962], [1.704, 3.716, 6.075], [3.676, 7.601, 5.222], [1.979, 0.696, 6.095], [2.558, 9.28, 12.13], [7.51, 2.864, 11.76], [3.804, 6.419, 7.402], [4.608, 0.813, 9.036], [7.82, 0.293, 14.643], [9.153, 10.139, 15.27], [8.884, 2.026, 6.072], [8.414, 7.812, 8.939], [9.402, 3.874, 7.981], [4.685, 5.792, 8.593], [0.396, 0.261, 5.947], [1.5, 3.67, 10.492], [1.403, 8.087, 14.074], [2.661, 4.949, 5.512], [9.754, 5.168, 8.886], [0.123, 4.007, 5.714], [6.694, 5.186, 10.877], [9.196, 3.973, 16.574], [1.16, 0.998, 14.999], [7.704, 7.487, 10.347], [7.172, 8.71, 6.395], [0.112, 4.091, 11.41], [5.461, 2.929, 10.194], [8.358, 9.813, 6.026], [4.127, 9.036, 5.901], [3.829, 6.07, 5.819], [2.122, 2.226, 5.519], [6.323, 6.769, 10.849], [4.924, 1.428, 10.5], [5.762, 9.239, 5.729], [9.6, 8.852, 9.221], [3.798, 0.692, 15.276], [9.569, 8.117, 16.309], [0.444, 9.073, 19.908], [3.973, 8.939, 22.114], [0.472, 5.058, 23.594], [2.22, 1.103, 23.217], [4.281, 6.421, 16.577], [7.469, 3.695, 22.124], [5.812, 4.602, 19.39], [2.222, 6.355, 23.222], [9.212, 5.106, 21.642], [7.474, 7.503, 23.649], [9.209, -0.145, 21.631], [0.471, 7.501, 23.645], [3.875, 1.29, 19.886], [0.471, 3.692, 22.119], [7.614, 8.948, 20.105], [9.297, 4.573, 18.111], [8.806, 7.441, 14.59], [5.724, 7.825, 21.833], [-0.015, 4.334, 15.657], [2.22, 5.104, 21.639], [2.122, 0.919, 17.494], [3.726, 4.816, 13.67], [7.469, 2.25, 23.647], [7.471, 8.941, 22.114], [9.218, 2.579, 21.83], [9.283, 2.694, 19.259], [9.22, 7.825, 21.83], [0.47, 8.94, 22.116], [7.466, -0.192, 23.588], [0.414, 3.645, 20.047], [8.967, 5.966, 19.496], [9.238, 2.423, 17.136], [9.217, 1.105, 23.216], [5.72, 2.579, 21.833], [2.232, 0.383, 19.44], [5.723, 5.107, 21.64], [5.376, 4.921, 17.476], [7.946, 1.227, 19.675], [9.185, 10.041, 19.521], [6.574, 9.808, 14.406], [3.973, -0.195, 23.587], [2.223, 2.576, 21.828], [0.472, 2.248, 23.64], [1.734, 7.839, 18.425], [5.718, -0.144, 21.629], [3.972, 7.5, 23.644], [8.668, 9.612, 17.642], [2.222, 7.826, 21.83], [7.71, 3.94, 20.018], [5.723, 6.354, 23.227], [5.707, 10.075, 18.35], [6.256, 3.17, 16.451], [5.719, 1.101, 23.217], [6.019, 2.655, 18.399], [3.937, 4.083, 20.007], [0.463, -0.192, 23.587], [5.811, 0.933, 19.589], [0.73, 9.134, 16.973], [2.073, 4.832, 19.465], [8.821, 7.179, 17.919], [6.918, 6.323, 19.393], [5.873, 7.58, 16.502], [7.468, 5.058, 23.604], [9.22, 6.356, 23.226], [3.968, 2.248, 23.646], [3.971, 3.692, 22.121], [2.218, -0.147, 21.634], [10.557, 1.086, 19.116], [3.971, 5.058, 23.596], [3.101, 6.26, 18.537], [3.981, 8.545, 14.177], [2.67, 2.366, 15.887], [7.098, 1.596, 15.385], [10.468, 0.668, 16.716], [2.999, 9.093, 19.361], [6.832, 8.287, 18.219], [1.476, 1.472, 12.622], [10.336, 7.101, 12.947], [2.643, 3.087, 13.771], [4.679, 3.203, 15.358], [5.09, 1.289, 13.69], [2.598, 5.303, 15.493], [0.661, 7.917, 11.168], [4.992, 5.906, 14.748], [0.603, 6.334, 19.5], [1.707, 4.102, 17.54], [6.233, 7.716, 14.31], [0.64, 6.614, 16.742], [6.197, 0.702, 11.321], [2.532, 9.56, 15.585]]}, "run_times": ["melt and quench of 2 cells with the learned potential PET-MAD, 64 runs (164 atoms): 2,063 to 4,478 s each on 4 vCPUs (AMD EPYC, Intel Xeon).", "r²SCAN relaxation, 128 runs (164 atoms): 134 to 1,118 s each on 16 vCPUs (AMD EPYC, Intel Xeon).", "HSE06 single point, 4 runs (164 atoms): 460 to 933 s each on 16 vCPUs (AMD EPYC, Intel Xeon)."]}